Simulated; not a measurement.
{"formula": "YNi3Ge2", "space_group": "C2/m", "property": "relaxed structure and formation energy", "method": {"name": "r²SCAN", "program": "dft", "known_error": "On magnetic metals in our tests, it missed measured formation enthalpies by 0.08 eV per atom and volumes by 2% on average. Its competing phases and elements may have used any of our builds. Put on one zero, their energies agreed within 0.13 meV per atom in nine of ten, but about one magnetic run in fifty ended in another state."}, "notes": ["A learned potential took the relaxation's first steps, and DFT finished it. No distortion of lower symmetry was looked for, except any that an order of spins or orbitals brings, so the crystal may be unstable against one.", "The hull is built from a list of measured and predicted phases of these elements, in the same method. Most of those were relaxed by a learned potential and then loosely by DFT, which in a few left the potential's cell as it was.", "In our tests the cohesive energies of 22 transition metals missed by 0.4 eV per atom on average, and a compound carries its elements' errors in proportion.", "The states at the Fermi level are averaged over about 0.1 eV.", "A label such as Y1 counts that element's sites, in the structure's order.", "The formation energy is relative to hcp Y (ferromagnetic in r²SCAN, unlike the real metal; the moments lower that metal by about 40 meV per Y atom), ferromagnetic fcc Ni and diamond Ge.", "Our list of phases has no other structure of this formula, so none was compared."], "caution": "Some of these results are doubtful; see the notes after them.", "values": {"formation_energy_eV_per_atom": -0.622, "energy_above_hull_meV_per_atom": 0, "cohesive_energy_eV_per_atom": 4.93, "band_gap_eV": 0.0, "states_at_fermi_level_per_eV_per_atom": 0.5, "unenhanced_sommerfeld_coefficient_mJ_per_K2_per_mol_of_atoms": 1.17, "density_g_per_cm3": 7.69, "volume_Å3_per_atom": 14.77, "magnetic_order": "ferromagnetic", "kind_of_order_is_decided_in_this_method": false, "net_moment_μB_per_formula_unit": 0.35, "dimensions_of_bonding": 3, "is_polar": false, "nearest_neighbours_Å": {"Ni–Ge": 2.29, "Y–Ge": 2.93}, "neighbours": {"Y1": "6 Ge (2 at 2.97 and 4 at 2.99 Å) and 10 Ni (4 at 2.97, 2 at 3.06 and 4 at 3.42 Å)", "Y2": "6 Ge (2 at 2.93, 2 at 2.95 and 2 at 3.01 Å) and 11 Ni at 3.07 to 3.39 Å", "Ni1": "4 Ge (2 at 2.33 and 2 at 2.49 Å), 4 Ni at 2.66 Å and 4 Y at 3.23 Å", "Ni2 and Ni5": "4 Ge at 2.31 to 2.50 Å, 5 Ni at 2.49 to 2.76 Å and 3 Y at 2.97 to 3.31 Å", "Ni3": "4 Ge (1 at 2.29, 1 at 2.39 and 2 at 2.40 Å), 5 Ni (1 at 2.49, 2 at 2.70 and 2 at 2.78 Å) and 3 Y (2 at 3.07 and 1 at 3.28 Å)", "Ni4": "4 Ge (1 at 2.37, 2 at 2.40 and 1 at 2.43 Å), 3 Ni (1 at 2.55 and 2 at 2.89 Å) and 5 Y (2 at 3.10, 1 at 3.39 and 2 at 3.42 Å)", "Ge1": "6 Ni at 2.37 to 2.44 Å and 3 Y (1 at 2.97 and 2 at 3.01 Å)", "Ge2": "7 Ni at 2.29 to 2.45 Å, 1 Ge at 2.92 Å and 2 Y at 2.95 Å", "Ge3": "5 Ni at 2.37 to 2.50 Å, 1 Ge at 2.92 Å and 4 Y (2 at 2.93 and 2 at 2.99 Å)"}, "shortest_distances_of_other_pairs_Å": {"Y–Y": 3.83}, "lowest_mixture_of_other_formulas": [{"formula": "YNi2Ge2", "space_group": "I4/mmm", "share_of_atoms": 0.5, "formation_energy_eV_per_atom": -0.717, "structure_is_from": "the Materials Project"}, {"formula": "YNi5Ge3", "space_group": "Pnma", "share_of_atoms": 0.3, "formation_energy_eV_per_atom": -0.523, "structure_is_from": "the Materials Project"}, {"formula": "YNi4Ge", "space_group": "Cmmm", "share_of_atoms": 0.2, "formation_energy_eV_per_atom": -0.48, "structure_is_by_analogy": true}], "energy_above_that_mixture_meV_per_atom": -10}, "structure": {"cell": {"a": 15.489, "b": 3.828, "c": 9.375, "beta": 107}, "sites": [["Y", "2a", 0, 0, 0], ["Y", "4i", 0.1569, 0, 0.7015], ["Ni", "2d", 0, 0.5, 0.5], ["Ni", "4i", 0.0473, 0, 0.3406], ["Ni", "4i", 0.2143, 0, 0.391], ["Ni", "4i", 0.323, 0, 0.0306], ["Ni", "4i", 0.3758, 0, 0.7969], ["Ge", "4i", 0.1991, 0, 0.1303], ["Ge", "4i", 0.3594, 0, 0.5441], ["Ge", "4i", 0.4669, 0, 0.2238]], "relaxed_in": "r²SCAN", "before_relaxation": {"source": "a calculated one from the Alexandria database", "space_group": "C2/m", "cell": {"a": 15.659, "b": 3.859, "c": 9.454, "beta": 107.34}, "sites": [["Y", "2a", 0, 0, 0], ["Y", "4i", 0.1566, 0, 0.7015], ["Ni", "2d", 0, 0.5, 0.5], ["Ni", "4i", 0.0461, 0, 0.3426], ["Ni", "4i", 0.214, 0, 0.391], ["Ni", "4i", 0.3222, 0, 0.0302], ["Ni", "4i", 0.3762, 0, 0.7974], ["Ge", "4i", 0.1989, 0, 0.1304], ["Ge", "4i", 0.3598, 0, 0.5432], ["Ge", "4i", 0.4662, 0, 0.2221]]}}, "notes_on_the_results": {"notes": ["The relaxed crystal is itself among the listed phases, one from Alexandria.", "The magnetic order is undecided, since the lowest states are too close to rank with confidence. DFT often gives a metal weak moments that the real one lacks, so this one's may not be real."]}, "run_times": {"relaxation_and_ground_state": ["The learned potential PET-OMat, first guess at the structure, which DFT may not use (18 atoms): 10 s on 4 vCPUs (AMD EPYC).", "r²SCAN single point, 19 runs: from 27 s (18 atoms, 120 k-points, spin-polarised, light settings) to 6.1 min (36 atoms, 60 k-points, spin-polarised, light settings) on 4 vCPUs, summing to 43 min.", "r²SCAN single point, 4 runs (36 atoms, spin-polarised): from 4 s (81 k-points, light settings) to 7 s (72 k-points, light settings) on one H100 GPU, summing to 22 s.", "r²SCAN single point (36 atoms, 196 k-points, spin-polarised): 2.0 min on 16 vCPUs (AMD EPYC).", "r²SCAN relaxation (18 atoms, 144 k-points, spin-polarised, 5 steps): 31 s on 16 vCPUs (AMD EPYC).", "r²SCAN single point with band energies (18 atoms, 392 k-points, bands at 277 k-points, spin-polarised): 69 s on 16 vCPUs (AMD EPYC).", "Together these used 3.8 vCPU-hours and 22 s of an H100."]}}